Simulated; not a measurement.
{"property": "adsorption energy", "adsorbate": "NH3", "adsorbate_name": "ammonia", "adsorbate_formula": "H3N", "surface": "θ-TaN(0001), with a full layer of NH in the places of the next N", "series": ["Adsorption of the hydrides of C, N, O and F on θ-TaN(0001), with a full layer of NH in the places of the next N, changing the element", "Adsorption of the hydrides of group 15 on θ-TaN(0001), with a full layer of NH in the places of the next N, changing the element", "Adsorption of NHx on θ-TaN(0001), with a full layer of NH in the places of the next N, changing the number of H", "Adsorption of NH3 on NHx-ended nitrides, changing the nitride"], "definition": "The energy of the slab with one adsorbate, less those of the relaxed clean slab and the free adsorbate, so that a negative one means binding. It has no zero-point, thermal or spin–orbit term.", "method": "Plane-wave PAW DFT, with a dipole correction and Gaussian smearing of 0.2 eV, extrapolated to none. r²SCAN+rVV10 relaxed the slabs at a cutoff of 570 eV with a shifted 2×2 mesh, and their energies are single points with a shifted 3×3 mesh. rev-vdW-DF2 and vdW-DF2 each relaxed the lowest structure and its references again, with no search of its own (so a looser form may be lower in it) and with the slab scaled to its own lattice, at 510 eV (570 for vdW-DF2). The free adsorbate is in a box, at Γ with 0.01 eV of smearing. The DFT code's cutoffs are the middle of a smooth edge, and its single points have its search for lower electronic states. The slab's runs have no spin.", "slab": "The slab was cut from the bulk crystal, with 7 atomic layers, and Ta outermost on both sides. The lowest 3 are held at the bulk's places. Its cell has 48 Ta, 48 N and 12 H, and one adsorbate on one side, which is 1.12 per nm².", "search": "The learned potential PET-MAD with D3 and another learned potential proposed poses from 208 starts and 48 further moves. DFT took a few steps in 10 trials, and went on to relax 4. The search was for the whole molecule, and didn't look for its reactions, whose products may lie much lower. Starts were put in contact, so a barrier may lie between the gas and a structure here.", "known_errors": "This sort of face wasn't checked against measurements. On others r²SCAN+rVV10 mostly bound small adsorbates too strongly, with mean errors of 23% for atoms, radicals and CO on bare metals, 31% for other molecules there and 41% on bare conducting compounds. Against the RPA on its own structures, on Cu, Ru, Mo and TiN, r²SCAN+rVV10 bound molecules more strongly by 0.42 eV on average (44%, in 38 cases), and atoms and radicals by 0.45 eV (12%, in 17). rev-vdW-DF2 did so by 21% and 13%. In 70 random cases, two searches that were at least as thorough as this one differed by over 0.05 eV in five (by up to 1.2 eV, or about 50%), and in a sixth only one of them found a minimum with the molecule whole. So a lower structure is missed in a few per cent or more. In 25 cases, 1.3 to 2 times the area moved the energy by 0.02 eV on average (1%), and 0.19 at most. On ten metallic faces two more held layers moved CO's and O's energies by 0.06 eV on average (2%), and by 0.13 at most.", "notes": ["θ-TaN has the structure of WC, and isn't the usual hexagonal phase, ε. Barrier films are mostly cubic or amorphous. The full, ordered layer is an idealised ending."], "adsorption_energy_eV": {"r²SCAN+rVV10": -0.23, "rev-vdW-DF2": -0.19, "vdW-DF2": -0.2}, "agreement": "The 3 functionals agree on the sign. They span 0.04 eV, or 17% of r²SCAN+rVV10's value.", "in_r²SCAN+rVV10": {"geometry": {"about": "A bond here is a distance within 0.4 Å of the sum of two covalent radii, or 0.3 Å with H.", "binding": "No atom of it is within bonding distance of the surface. It accepts 1 hydrogen bond.", "hydrogen_bonds_ang": [{"surface N–H···N": 2.36}], "height_of_its_lowest_N_over_the_outermost_N_ang": 2.89, "its_most_changed_bonds_free_and_adsorbed_ang": {"N–H": [[1.013, 1.016], [1.013, 1.014], [1.013, 1.013]]}, "largest_move_in_the_slab_but_for_H_ang": {"N": 0.02}, "shortest_distance_to_its_periodic_images_ang": 8.62}, "parts_of_the_energy_eV": {"straining_the_slab": 0.02, "straining_the_adsorbate": 0.0, "joining_the_two_in_those_shapes": -0.25}, "rVV10's_term_within_the_whole_eV": -0.11, "bader_charges_e": {"net_on_the_adsorbate's_atoms": 0.0, "at_its_closest_bonds_before_and_after": {"surface H (which had bonds to 1 N)": [0.35, 0.39], "adsorbate N (which had bonds to 3 H)": [-1.05, -1.09]}}, "dipole_of_the_free_adsorbate_debye": 1.5, "work_function_clean_and_covered_eV": [2.97, 3.05], "vibrations": {"about": "Harmonic and unscaled. The slab is fixed. Modes against the surface are rough, and those under 100 cm⁻¹ aren't listed.", "free_per_cm": [3594, 3594, 3467, 1668, 1667, 1039], "adsorbed_per_cm": [3582, 3556, 3435, 1666, 1655, 1049, 319, 206, 108], "change_of_zero_point_energy_on_adsorption_eV": 0.05}, "other_relaxed_structures": [{"binding": "No atom of it is within bonding distance of the surface, and it has no ordinary hydrogen bond.", "energy_from_the_same_zero_eV": -0.22}], "structure": {"about": "In Å, from the slab's nearest atom, with z along the outward normal.", "cell_ang": [[10.15, 0.0, 0.0], [-5.075, 8.79, 0.0], [0.0, 0.0, 28.0]], "adsorbate": ["N 0.63 -1.82 1.88", "H -0.31 -1.45 2.03", "H 1.24 -1.34 2.53", "H 0.89 -1.53 0.94"], "nearest_atoms_of_the_slab": ["H 0.00 0.00 0.00", "H 0.05 -3.12 0.00", "H 2.70 -1.60 0.00", "N 0.04 -0.10 -1.01", "N 2.59 -1.57 -1.01", "N 0.04 -3.05 -1.01", "H -2.51 -1.57 0.01", "H 2.59 1.38 0.01", "H 2.57 -4.49 0.00", "Ta 1.73 -0.11 -2.23", "Ta -0.80 -1.58 -2.23", "Ta 1.73 -3.04 -2.24", "N -2.50 -1.57 -1.01", "N 2.58 1.36 -1.01"]}}, "as_the_other_functionals_relaxed_it": {"rev-vdW-DF2": {"lattice_longer_by_percent": 0.3, "distance_from_its_H_to_H_ang": 2.08}, "vdW-DF2": {"lattice_longer_by_percent": 2.7, "distance_from_its_H_to_H_ang": 2.33}}, "orbital_levels_from_the_vacuum_eV": {"about": "An empty level within 1.2 eV of the vacuum is left out.", "r²SCAN+rVV10": {"free_adsorbate": {"highest_filled": -6.49}}}, "runs_below": "They are those on the slab with its adsorbate, and any that ran out of memory. The references' had like inputs, and are left out with their warnings. The first steps were stopped after six on purpose, which the DFT code can call a failure.", "run_times": ["relaxations with a learned potential, and not DFT (112 atoms): 16 s on one shared H100.", "search for poses with the learned potential PET-MAD-S 1.6.0 and D3 (112 atoms): 1,114 s on 16 vCPUs (AMD EPYC).", "r²SCAN+rVV10 first steps from several poses in the DFT code, 3 runs (112 atoms): 574 to 1,589 s each on 8 vCPUs (AMD EPYC).", "r²SCAN+rVV10 relaxation, 4 runs (112 atoms): 109 to 146 s each on 8 vCPUs (AMD EPYC).", "r²SCAN+rVV10 forces at displaced structures, for vibrations, in the DFT code (112 atoms): 2,272 s on 8 vCPUs (AMD EPYC).", "run in the DFT code that needed more memory, 2 runs: 895 to 1,082 s each on 8 vCPUs (AMD EPYC, Intel Xeon).", "r²SCAN+rVV10 single point (112 atoms): 577 s on 16 vCPUs (AMD EPYC).", "r²SCAN+rVV10 single point, 3 runs (112 atoms): 623 to 818 s each on 8 vCPUs (AMD EPYC, Intel Xeon).", "rev-vdW-DF2 relaxation (112 atoms): 394 s on 8 vCPUs (AMD EPYC).", "rev-vdW-DF2 single point (112 atoms): 214 s on 8 vCPUs (AMD EPYC).", "vdW-DF2 relaxation (112 atoms): 1,045 s on 8 vCPUs (AMD EPYC).", "vdW-DF2 single point (112 atoms): 221 s on 8 vCPUs (AMD EPYC)."]}